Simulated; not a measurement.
{"formula": "CaAgIrF6", "space_group": "P-31c", "property": "orbital make-up of the electronic states", "method": {"name": "r²SCAN, with Löwdin's projections of the states", "program": "our DFT code", "known_error": "In our tests on 61 crystals, our DFT code and VASP agreed within 0.05 eV on a centre and 1 point on a share nine times in ten, but another choice of orbitals often changes a share by 10 to 60% of itself, and typically moves a centre by 0.1 eV, or by 0.3 for an early metal's d and 0.7 for a metal's p."}, "notes": ["Our DFT code projects the states on free atoms' orbitals, made orthogonal by Löwdin's method, and our own script averages over energy, so counts and shares are approximate.", "A shell's centre is the mean energy of the middle 80% of its filled states, over all its element's atoms, and its marks are the means around their 10% and 90% points. Its count includes its share of the bonds, so a formally empty shell has one too.", "What a shell has below the lowest energy that is counted, as in the 2s bands of N, O and F, is left out, so its count can be short.", "Energies are from the valence-band top, and states are counted down to −12 eV. A shell may have gaps between its marks, so its centre is a mean and needn't be a level. Weight in a distant band can pull a mark far out, and the centre too.", "The shares of the highest filled and the lowest empty state are means over any states that are degenerate with them. Those within 0.3 eV can differ, since a flatter band nearby can outweigh that state.", "The rest of the states lies in shells that aren't named, such as most elements' outer s, or in no orbital, as between the atoms. At the lowest empty state it is so large that the named shells are a poor description. Most metals' empty p shells aren't projected on, so their neighbours' counts and shares take in part of that weight.", "The empty d shell of Ca is projected on for the shares, and not for the counts.", "The d shell of Ca is wide enough to take in part of the neighbours' states, so its weight in the filled states can be too high.", "These states are calculated without spin–orbit coupling, which would split Ir 5d.", "The remaining notes are on the crystal's structure and ground state.", "r²SCAN puts Cu's and Ag's filled d levels too high, so such a compound's gap is typically 1 to 2 eV too narrow, and can close.", "With spin–orbit coupling a gap in r²SCAN is usually too narrow, so it needn't be nearer the real one than the gap without."], "structure": {"cell": {"a": 5.784, "c": 9.377}, "sites": [["Ag", "2b", 0, 0, 0], ["Ca", "2c", "1/3", "2/3", 0.25], ["Ir", "2d", "2/3", "1/3", 0.25], ["F", "12i", 0.0327, 0.3747, 0.636]], "relaxed_in": "r²SCAN", "starting_structure": "a calculated one from the Alexandria database"}, "values": {"filled_shells": {"Ag 4d": {"electrons_per_atom": 9.9, "centre_eV": -1.55, "lower_mark_eV": -2.7, "upper_mark_eV": -1.1}, "Ir 5d": {"electrons_per_atom": 7.0, "centre_eV": -1.86, "lower_mark_eV": -6.8, "upper_mark_eV": -0.1}, "F 2p": {"electrons_per_atom": 5.7, "centre_eV": -5.19, "lower_mark_eV": -6.8, "upper_mark_eV": -3.5}}, "shares_within_0.3_eV_of_the_valence_band_top_percent": {"Ir 5d": 73, "F 2p": 21, "Ag 4d": 5, "the rest": 1}, "shares_within_0.3_eV_of_the_conduction_band_bottom_percent": {"Ir 5d": 51, "F 2p": 14, "Ca 3d": 3, "the rest": 32}, "shares_of_the_highest_filled_state_percent": {"Ir 5d": 62, "F 2p": 24, "Ag 4d": 14, "the rest": 1}, "shares_of_the_lowest_empty_state_percent": {"F 2p": 1, "the rest": 99}}, "ground_state": {"method": "r²SCAN", "program": "our DFT code", "energy_above_hull_meV_per_atom": 74, "magnetic_order": "none"}, "run_times": {"this_property": ["Our DFT code, r²SCAN single point with density of states, 2 runs (18 atoms, 75 k-points, 726-point k-mesh for the density of states): 15 to 16 s each on 16 vCPUs (AMD EPYC).", "Of these, the runs added for the analysis of the shells (methods run: r²SCAN) used 4.3 vCPU-minutes.", "Of these, the runs added for the analysis of the band edges (methods run: r²SCAN) used 4.0 vCPU-minutes.", "A calculation may also rest on runs that weren't added for it."]}}